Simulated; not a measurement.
{"formula": "V2Co3Ga2", "space_group": "R-3m", "property": "magnetic ground state among collinear orders", "method": {"name": "r²SCAN", "program": "dft", "known_error": "On metals of V to Ni other than oxides and halides in our tests, it told rightly whether a magnet has a net moment or is an antiferromagnet in 82 of 96, made strong magnets' net moments 14% too large on average, and gave moments to 13 of 22 that have no magnetic order. Its competing phases and elements may have used any of our builds. Put on one zero, their energies agreed within 0.13 meV per atom in nine of ten, but about one magnetic run in fifty ended in another state."}, "notes": ["The moments are spins alone, and a site's is that within a sphere whose radius is about 0.4 of its atom's shortest bond.", "A label such as Co1 counts that element's sites, in the structure's order.", "The polarisation is averaged over about 0.1 eV.", "Moments that are too large can reverse the polarisation's sign, as they do in iron.", "r²SCAN puts the magnetic metals Cr, Fe and Co too low in energy beside many of their compounds, so one that has been made can seem unstable, most of all where that element is among its competing phases.", "In our tests r²SCAN made most magnetic metals' net moments too large, a few by over half. A weak moment can be several times too large, and even a large one may not be real."], "caution": "Some of these results are doubtful; see the notes after them.", "values": {"magnetic_order": "ferrimagnetic", "kind_of_order_is_decided_in_this_method": true, "net_moment_μB_per_formula_unit": 1.7, "magnetisation_T": 0.22, "site_moments_μB": {"V": 0.37, "Co1": 1.56, "Co2": -0.33}, "spin_polarisation_at_fermi_level_percent": 33, "list_of_orders": [{"order": "parallel spins on Co1 with Co2 opposed", "energy_meV_per_magnetic_atom": 0}, {"order": "spins opposed in none of the Co1–Co1 pairs at 4.02 Å and all at 6.80 Å", "energy_meV_per_magnetic_atom": 26}, {"order": "spins opposed in 1/3 of the Co1–Co1 pairs at 4.02 Å and 2/3 at 6.80 Å", "energy_meV_per_magnetic_atom": 50}, {"order": "spins opposed in 2/3 of the Co1–Co1 pairs at 4.02 Å and 2/3 at 6.80 Å", "energy_meV_per_magnetic_atom": 69}]}, "structure": {"cell": {"a": 4.02, "c": 19.165}, "sites": [["V", "6c", 0, 0, 0.3827], ["Co", "3a", 0, 0, 0], ["Co", "6c", 0, 0, 0.2609], ["Ga", "6c", 0, 0, 0.1302]], "relaxed_in": "r²SCAN", "starting_structure": "a calculated one from the Alexandria database"}, "ground_state": {"method": "r²SCAN", "program": "dft", "energy_above_hull_meV_per_atom": 128}, "notes_on_the_results": {"notes": ["By their coarse meshes of k-points, the list's energies can be several meV off.", "This is the lowest state found from 13 collinear starts. The list's distances and energies, per magnetic atom, are from rougher runs with fewer k-points, on the structure relaxed from parallel spins. With the two compared states relaxed and with the full k-points, the best other state whose large spins aren't parallel lies 25 meV per magnetic atom higher. The list leaves out further states, from +79 up. The atoms that count as magnetic here are 1/3 of the Co."]}}